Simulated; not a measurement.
{"formula": "MnPdO4", "space_group": "C2/m", "property": "infrared spectrum", "method": {"name": "r²SCAN+U+rVV10 (U = 1.7 eV on Mn), from the harmonic vibrations at Γ and the Born charges, with those charges from Berry phases, and with the electronic permittivity in HSE06", "program": "dft", "known_error": "In our tests of r²SCAN on 200 measured infrared and Raman lines of 41 crystals, half of the frequencies were within 1.6% and nine in ten within 7%, soft ones worst, but no intensity was compared with a measurement; none of those tests was on a magnet."}, "notes": ["In our tests HSE06's electronic permittivity was 5% below the measured one in MnO, and 7 to 25% below PBEsol+U's in four oxides.", "By symmetry, the optical modes are 4Ag + 2Bg, seen in Raman spectra alone; and 3Au + 6Bu, seen in infrared spectra alone.", "Only a few kinds of bond are examined in naming a mode's motion, so it may also stretch others.", "The lines are at their harmonic, transverse frequencies. Stability away from Γ wasn't calculated. Intensities are areas, averaged over directions and for a mole of the formula as it's written. A relative one has the largest as 100, and is null where symmetry forbids the line. Brackets give the direction of the field that is absorbed. Only the main shares of the kinetic energy are given.", "The remaining notes are on the crystal's structure and ground state.", "In our tests on oxides, the gap in r²SCAN with a U missed measured ones by 0.5 eV on average, and was about as often too wide as too narrow.", "r²SCAN+U+rVV10 can choose the wrong magnetic order, or give one to a crystal that really has none."], "structure": {"cell": {"a": 10.031, "b": 2.944, "c": 5.13, "beta": 120.54}, "sites": [["Mn", "2a", 0, 0, 0], ["Pd", "2d", 0, 0.5, 0.5], ["O", "4i", 0.1129, 0, 0.7926], ["O", "4i", 0.3896, 0, 0.7354]], "relaxed_in": "r²SCAN+U+rVV10 (U = 1.7 eV on Mn)", "starting_structure": "a calculated one from the Alexandria database"}, "values": {"infrared_active_lines": 9, "strongest_line_cm-1": 495, "its_intensity_km_per_mol": 1829, "total_intensity_km_per_mol": 5250, "highest_polar_longitudinal_frequency_cm-1": 686, "lines": [{"frequency_cm-1": 198, "symmetry": "Bu (⊥ b)", "relative_intensity": 0, "raman_active": false, "kinetic_energy": "Mn 44%, Pd 34%, O 22%"}, {"frequency_cm-1": 242, "symmetry": "Au (∥ b)", "relative_intensity": 3, "raman_active": false, "kinetic_energy": "Mn 55%, Pd 32%"}, {"frequency_cm-1": 376, "symmetry": "Bu (⊥ b)", "relative_intensity": 2, "raman_active": false, "kinetic_energy": "Mn 51%, Pd 32%, O 17%"}, {"frequency_cm-1": 440, "symmetry": "Au (∥ b)", "relative_intensity": 68, "raman_active": false, "kinetic_energy": "O 79%, Mn 20%", "motion": "stretches Mn–O"}, {"frequency_cm-1": 445, "symmetry": "Ag", "relative_intensity": null, "raman_active": true, "kinetic_energy": "O 100%"}, {"frequency_cm-1": 467, "symmetry": "Bg", "relative_intensity": null, "raman_active": true, "kinetic_energy": "O 100%", "motion": "stretches Mn–O"}, {"frequency_cm-1": 495, "symmetry": "Bu (⊥ b)", "relative_intensity": 100, "raman_active": false, "kinetic_energy": "O 71%, Mn 24%", "motion": "stretches Mn–O and Pd–O"}, {"frequency_cm-1": 513, "symmetry": "Bu (⊥ b)", "relative_intensity": 49, "raman_active": false, "kinetic_energy": "O 81%", "motion": "stretches Mn–O"}, {"frequency_cm-1": 533, "symmetry": "Ag", "relative_intensity": null, "raman_active": true, "kinetic_energy": "O 100%"}, {"frequency_cm-1": 543, "symmetry": "Bg", "relative_intensity": null, "raman_active": true, "kinetic_energy": "O 100%", "motion": "stretches Pd–O"}, {"frequency_cm-1": 546, "symmetry": "Ag", "relative_intensity": null, "raman_active": true, "kinetic_energy": "O 100%", "motion": "stretches Pd–O"}, {"frequency_cm-1": 551, "symmetry": "Au (∥ b)", "relative_intensity": 59, "raman_active": false, "kinetic_energy": "O 80%, Pd 20%", "motion": "stretches Pd–O"}, {"frequency_cm-1": 587, "symmetry": "Bu (⊥ b)", "relative_intensity": 1, "raman_active": false, "kinetic_energy": "O 78%", "motion": "stretches Pd–O and Mn–O"}, {"frequency_cm-1": 595, "symmetry": "Ag", "relative_intensity": null, "raman_active": true, "kinetic_energy": "O 100%", "motion": "stretches Mn–O"}, {"frequency_cm-1": 604, "symmetry": "Bu (⊥ b)", "relative_intensity": 4, "raman_active": false, "kinetic_energy": "O 74%, Pd 17%", "motion": "stretches Pd–O"}]}, "ground_state": {"method": "r²SCAN+U+rVV10", "program": "dft", "energy_above_hull_meV_per_atom": 76, "magnetic_order": "antiferromagnetic"}, "notes_on_the_results": {"notes": ["The Born charges, as means over directions and each element's atoms, are 4.38 for Mn, 3.42 for Pd and −1.95 for O. A line's dipole needn't follow from the mean Born charges, since their principal values run from 1.16 to 6.19 for Mn, from 0.90 to 4.89 for Pd and from −2.79 to −0.49 for O."]}, "run_times": {"this_property": ["r²SCAN+U+rVV10 finite-difference Γ-point phonons with their ground state (12 atoms, 135 k-points, spin-polarised): 2.6 min on 16 vCPUs (AMD EPYC).", "r²SCAN+U+rVV10 single point with Berry-phase polarisation, 13 runs (12 atoms, 10×10×10 k-mesh, spin-polarised): 45 s to 1.7 min each on 16 vCPUs (AMD EPYC), summing to 16 min.", "HSE06 single point (12 atoms, 36 k-points, spin-polarised): 20 s on 16 vCPUs (AMD EPYC).", "HSE06 DFPT permittivity and Born charges with their ground state (12 atoms, 36 k-points, further k-points of its own for the field's response, spin-polarised): 5.5 min on 16 vCPUs (AMD EPYC).", "Together these used 6.5 vCPU-hours."]}}